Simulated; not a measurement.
{"material": "Im-3m Ta(100) on I4/mmm NbGa₃(112)", "family": "joints between two conductors", "design": {"substrate": "NbGa3", "film": "Ta", "fit": 1}, "method": "One abrupt interface between two stoichiometric slabs in vacuum, at 0 K, with the film strained to the substrate. Indices are on the axes of each space group's standard setting. Each crystal was relaxed beforehand in r²SCAN+rVV10 in VASP. The learned potential PET-MAD ranked its faces and endings, and with D3 chose the arrangement, and but for magnetic metals and some other magnets set the film's thinning and inner displacements and each slab's far face, which DFT holds as they are. r²SCAN+rVV10 in our DFT code (PAW, 480 eV, dipole correction) relaxed up to 6 Å on each side of the interface, and the same atoms of each slab alone, for up to three pairs of endings. The values are those of the pair with the highest work of separation less the cost of its two cuts, which is the potential's less what the bare slabs gain in DFT.", "check_against_measurements": {"summary": "The works were compared with published values for 30 pairs. The 6 pairs of solid elements, whose values rest on estimated surface energies, were 0.27 J/m² off (root mean square), but the 24 of a metal on a carbide, nitride or boride, mostly measured as liquid drops and then raised by 28% (the median by which the solid metals' calculated surface energies exceed their liquids' measured surface tensions), were 1.3 J/m² too high on average, and their differences hardly beat predicting none (1.15 against 1.26 J/m²). The work functions of 41 faces, nearly all of elements, were 0.31 eV off, and 0.11 eV too low on average. Works between other compounds, and the distance, are unchecked. About a fifth of the library was added after this comparison: most of its magnets, ordered alloys and semimetals, every crystal of over 24 atoms, and those with Pr, Nd or a noble gas.", "properties": {"work of separation": {"bar": "missed, with an error in a change of 1.18 J/m², against a bar of 0.45 and 1.44 for predicting no change", "least_change_taken_as_resolved": "1.45 J/m²"}, "contact potential": {"bar": "missed, with an error in a change of 0.41 eV, against a bar of 0.30 and 0.82 for predicting no change", "least_change_taken_as_resolved": "0.45 eV"}}}, "warnings": ["Nothing tests how far the two crystals would react in time, or whether this interface could be grown. Other faces, endings or oxygen contents can give very different values."], "caution": "Some of these results are doubtful; see the notes after them.", "substrate": {"formula": "NbGa3", "space_group": "I4/mmm", "lattice_lengths_A": [3.779, 3.779, 8.69], "face": "(112)", "cells_in_the_ending": 1, "outer_planes_before_relaxing": "NbGa₃, NbGa₃ at 2.3 Å", "on_the_relaxed_bare_face": "each element's outermost atom lies at a depth of 0.0 Å for Ga and 0.5 Å for Nb", "bare_work_function_eV": 4.34}, "film": {"formula": "Ta", "space_group": "Im-3m", "lattice_lengths_A": [3.294, 3.294, 3.294], "face": "(100)", "cells_in_the_ending": 1, "outer_planes_before_relaxing": "Ta, Ta at 1.6 Å", "note": "The lattice lengths are the unstrained crystal's, and the bare levels the strained film's.", "bare_work_function_eV": 3.91}, "fit": "5 cells of Ta(100) on 2 of NbGa₃(112), with [012] along [1-31], in 54.5 Å² and 83 atoms; the film is strained by +2.6% and −2.1% in the plane and −0.2% along its normal", "values": {"work_of_separation_J_per_m2": 3.53, "shortest_distance_across_A": 2.55, "contact_potential_eV": -0.43}, "standard_errors": {}, "definitions": {"work_of_separation_J_per_m2": "The energy to part the interface into two relaxed slabs, with the film still strained.", "shortest_distance_across_A": "The shortest distance between an atom of the substrate and one of the film.", "contact_potential_eV": "The film's work function less the substrate's, on the bare faces that join."}, "search": ["the learned potential PET-MAD, with D3's dispersion, relaxed 32 placings, and has a work of separation of 3.85 J/m² for this one", "NbGa₃ ends, before relaxing and in one cell of its face, in NbGa₃, NbGa₃ at 2.3 Å"], "other_endings": [], "bonding": "shortest distance across 2.55 Å (Ta–Ga, the film's atom first); contacts within 1.17 times their covalent radii and 0.7 Å of both atoms' shortest: Ta–Ga 36.7 per nm² at 2.55–3.26 Å, Ta–Nb 11.0 per nm² at 2.60–3.56 Å", "structure": {"cell_A": [[5.101, 5.344, 0.0], [-5.101, 5.344, 0.0], [0.0, 0.0, 38.4]], "symbols": "Nb Ga Ga Ga Nb Ga Ga Ga Nb Ga Ga Ga Nb Ga Ga Ga Nb Ga Ga Ga Nb Ga Ga Ga Nb Ga Ga Ga Nb Ga Ga Ga Nb Ga Ga Ga Nb Ga Ga Ga Nb Ga Ga Ga Nb Ga Ga Ga Ta Ta Ta Ta Ta Ta Ta Ta Ta Ta Ta Ta Ta Ta Ta Ta Ta Ta Ta Ta Ta Ta Ta Ta Ta Ta Ta Ta Ta Ta Ta Ta Ta Ta Ta", "substrate_atoms": 48, "positions_from_the_learned_potential_A": [[-1.86, 8.01, 7.83], [-1.89, 5.34, 7.31], [0.66, 1.39, 7.66], [0.66, 3.96, 7.67], [-0.5, 5.34, 9.97], [-0.41, 8.01, 9.98], [2.07, 4.03, 9.95], [-3.03, 6.66, 9.94], [0.9, 2.67, 12.26], [-4.2, 5.34, 12.26], [-1.65, 6.68, 12.26], [3.45, 4.01, 12.26], [-2.78, 5.35, 14.54], [2.26, 2.68, 14.58], [-0.28, 9.35, 14.49], [-0.28, 6.68, 14.5], [-1.4, 8.02, 16.8], [-1.3, 5.36, 16.87], [1.21, 1.39, 16.88], [1.15, 3.97, 17.1], [5.08, 5.36, 18.86], [0.81, 8.42, 20.19], [2.79, 4.04, 19.56], [-2.77, 6.67, 19.39], [-1.86, 2.67, 7.83], [3.21, 5.34, 7.31], [0.66, 6.73, 7.66], [0.66, 9.31, 7.67], [4.6, 5.34, 9.97], [-0.41, 2.67, 9.98], [-3.03, 4.03, 9.95], [2.07, 6.66, 9.94], [0.9, 8.02, 12.26], [0.9, 5.34, 12.26], [3.45, 6.68, 12.26], [-1.65, 4.01, 12.26], [2.29, 5.35, 14.49], [2.33, 8.03, 14.51], [-0.22, 4.01, 14.59], [-0.23, 1.33, 14.55], [-1.39, 2.63, 16.77], [3.59, 5.29, 16.74], [1.05, 6.7, 16.72], [1.08, 9.34, 16.71], [-0.04, 5.36, 19.43], [-0.86, 2.41, 19.92], [-2.54, 4.11, 18.74], [2.42, 6.56, 18.75], [-2.11, 4.27, 31.09], [-1.09, 2.14, 29.65], [-2.11, 4.28, 27.99], [-1.09, 2.14, 26.32], [-2.1, 4.26, 24.68], [-1.12, 2.19, 23.01], [-2.14, 4.41, 21.39], [0.95, 3.21, 31.09], [-3.13, 6.41, 29.65], [0.95, 3.21, 27.99], [-3.13, 6.41, 26.32], [0.94, 3.22, 24.69], [-3.14, 6.42, 23.1], [1.05, 3.19, 21.44], [1.97, 6.41, 31.09], [2.99, 4.27, 29.65], [1.97, 6.41, 27.99], [2.99, 4.28, 26.32], [1.97, 6.42, 24.67], [3.0, 4.24, 23.08], [2.01, 6.3, 21.37], [5.03, 5.34, 31.09], [0.95, 8.55, 29.65], [5.03, 5.34, 27.99], [0.95, 8.55, 26.32], [5.02, 5.34, 24.69], [0.97, 8.52, 23.03], [4.99, 5.38, 21.5], [-1.09, 7.48, 31.09], [-0.07, 5.34, 29.65], [-1.09, 7.48, 27.99], [-0.07, 5.34, 26.32], [-1.07, 7.47, 24.7], [-0.06, 5.34, 22.98], [-1.2, 7.42, 21.42]], "relaxed_positions_A": [[-1.86, 8.01, 7.83], [-1.89, 5.34, 7.31], [0.66, 1.39, 7.66], [0.66, 3.96, 7.67], [-0.5, 5.34, 9.97], [-0.41, 8.01, 9.98], [2.07, 4.03, 9.95], [-3.03, 6.66, 9.94], [0.9, 2.67, 12.26], [-4.2, 5.34, 12.26], [-1.65, 6.68, 12.26], [3.45, 4.01, 12.26], [-2.8, 5.35, 14.55], [2.23, 2.67, 14.61], [-0.29, 9.35, 14.51], [-0.29, 6.67, 14.5], [-1.44, 8.02, 16.82], [-1.32, 5.37, 16.88], [1.18, 1.37, 16.93], [1.13, 3.93, 17.13], [5.03, 5.31, 18.88], [0.84, 8.4, 20.15], [2.73, 4.07, 19.62], [-2.9, 6.6, 19.61], [-1.86, 2.67, 7.83], [3.21, 5.34, 7.31], [0.66, 6.73, 7.66], [0.66, 9.31, 7.67], [4.6, 5.34, 9.97], [-0.41, 2.67, 9.98], [-3.03, 4.03, 9.95], [2.07, 6.66, 9.94], [0.9, 8.02, 12.26], [0.9, 5.34, 12.26], [3.45, 6.68, 12.26], [-1.65, 4.01, 12.26], [2.26, 5.35, 14.51], [2.3, 8.02, 14.54], [-0.24, 4.02, 14.58], [-0.24, 1.32, 14.55], [-1.4, 2.63, 16.79], [3.56, 5.3, 16.75], [1.04, 6.69, 16.75], [1.07, 9.31, 16.75], [-0.08, 5.35, 19.46], [-0.78, 2.46, 19.81], [-2.52, 4.14, 18.78], [2.39, 6.56, 18.8], [-2.09, 4.3, 31.14], [-1.07, 2.17, 29.7], [-2.09, 4.3, 28.03], [-1.07, 2.17, 26.36], [-2.09, 4.3, 24.68], [-1.1, 2.19, 23.04], [-2.09, 4.36, 21.45], [0.97, 3.23, 31.14], [-3.11, 6.44, 29.7], [0.97, 3.24, 28.03], [-3.11, 6.44, 26.36], [0.97, 3.24, 24.69], [-3.11, 6.44, 23.1], [1.01, 3.23, 21.52], [1.99, 6.44, 31.14], [3.01, 4.3, 29.7], [1.99, 6.44, 28.03], [3.02, 4.3, 26.36], [1.98, 6.44, 24.68], [3.01, 4.28, 23.1], [2.01, 6.33, 21.41], [5.05, 5.37, 31.14], [0.97, 8.58, 29.7], [5.06, 5.37, 28.03], [0.98, 8.58, 26.36], [5.04, 5.37, 24.7], [0.96, 8.55, 23.03], [5.02, 5.42, 21.47], [-1.07, 7.51, 31.14], [-0.05, 5.37, 29.7], [-1.07, 7.51, 28.03], [-0.04, 5.37, 26.36], [-1.06, 7.5, 24.7], [-0.05, 5.38, 23.02], [-1.17, 7.48, 21.44]], "largest_force_eV_per_A": 0.053}, "notes_on_the_results": {"warnings": ["The joined cell has rearranged, moving an atom of Ga in NbGa₃ by 1.4 Å, and another search could end elsewhere."]}, "run_times": ["structure search with the learned potential PET-MAD and D3 (83 atoms): 112 s on 16 vCPUs (Intel Xeon).", "r²SCAN+rVV10 relaxation of a slab in our DFT code, 3 runs (35 to 83 atoms): 38 to 116 s each on 16 vCPUs (AMD EPYC).", "r²SCAN+rVV10 single point of a slab in our DFT code, 3 runs (35 to 83 atoms): 16 to 204 s each on 16 vCPUs (AMD EPYC, Intel Xeon)."]}